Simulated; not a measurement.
{"series": "The ions of La(SH)ₙ, in the gas", "what_changes": "the number of SH ligands, n", "about": "These values are gathered from the members' own records, and the series may have further members that aren't given here. A pair of members is compared in the methods that have both. The methods disagree on it if two put it in opposite orders, each by more than any stated margin, and it's otherwise too close to tell if one is within that margin. Signs are counted likewise. A percentage is null where the mean size is within the margin. Agreement between methods doesn't show that they're right.", "quantities": [{"quantity": "the vertical ionisation energy, in eV", "methods_and_checks": ["Single points in PySCF, in a triple-zeta basis with diffuse functions (quadruple zeta for CCSD(T)), on ωB97X-D3(BJ) structures, with a shared spin–orbit shift and, unless the value is vertical, zero-point energy. A member may never have been made. The check that follows covers only the members that are marked as within it. On 24 measured vertical ionisation energies of transition metals' compounds (d⁰ and d¹⁰ halides and oxides, metallocenes and two carbonyls), ωB97M-V is off by a mean of 0.22 eV (2.3%), which passes the limit of 5% that was set beforehand, as do its trends."], "members": [{"member": "La(SH)", "note": "The lowest state of La(SH)⁺ at the neutral's structure differs from the neutral's by more than one electron's orbital, so a spectrum's first strong band may be another's. In ωB97M-V, La(SH) is a mixture of spins (⟨S²⟩ is 0.26, against 0.00 for a pure singlet), and no energy is corrected for that.", "ωB97M-V": 5.57, "PBE0-D3(BJ)": 5.59, "r²SCAN-D4": 5.6, "B2GP-PLYP-D3(BJ)": 5.63, "CCSD(T)": 5.7}, {"member": "La(SH)2", "ωB97M-V": 5.7, "PBE0-D3(BJ)": 5.8, "r²SCAN-D4": 5.79, "B2GP-PLYP-D3(BJ)": 5.78, "CCSD(T)": 5.79}, {"member": "La(SH)3", "ωB97M-V": 9.54, "PBE0-D3(BJ)": 8.93, "r²SCAN-D4": 8.67, "B2GP-PLYP-D3(BJ)": 9.21, "CCSD(T)": 9.47}], "agreement": {"margin": 0.05, "all methods": {"on_each_member's_sign": {"agree": 3, "disagree": 0}, "on_each_pair's_order": {"agree": 3, "disagree": 0}}, "PBE0-D3(BJ) against ωB97M-V": {"on_each_member's_sign": {"agree": 3, "disagree": 0}, "on_each_pair's_order": {"agree": 3, "disagree": 0}, "mean_difference": -0.163, "mean_absolute_difference_as_percent_of_the_mean_size": 3.5, "mean_absolute_difference_in_changes_between_members_as_percent_of_their_mean_size": 17.9}, "r²SCAN-D4 against ωB97M-V": {"on_each_member's_sign": {"agree": 3, "disagree": 0}, "on_each_pair's_order": {"agree": 3, "disagree": 0}, "mean_difference": -0.25, "mean_absolute_difference_as_percent_of_the_mean_size": 4.8, "mean_absolute_difference_in_changes_between_members_as_percent_of_their_mean_size": 24.2}, "B2GP-PLYP-D3(BJ) against ωB97M-V": {"on_each_member's_sign": {"agree": 3, "disagree": 0}, "on_each_pair's_order": {"agree": 3, "disagree": 0}, "mean_difference": -0.0633, "mean_absolute_difference_as_percent_of_the_mean_size": 2.3, "mean_absolute_difference_in_changes_between_members_as_percent_of_their_mean_size": 10.3}, "CCSD(T) against ωB97M-V": {"on_each_member's_sign": {"agree": 3, "disagree": 0}, "on_each_pair's_order": {"agree": 3, "disagree": 0}, "mean_difference": 0.05, "mean_absolute_difference_as_percent_of_the_mean_size": 1.4, "mean_absolute_difference_in_changes_between_members_as_percent_of_their_mean_size": 5.0}}}, {"quantity": "the adiabatic ionisation energy, in eV", "methods_and_checks": ["Single points in PySCF, in a triple-zeta basis with diffuse functions (quadruple zeta for CCSD(T)), on ωB97X-D3(BJ) structures, with a shared spin–orbit shift and, unless the value is vertical, zero-point energy. A member may never have been made. Each ion has the lowest form that any start reached. Other isomers weren't searched for, and may lie lower. The check that follows covers only the members that are marked as within it. On 23 measured adiabatic ionisation energies of transition metals' compounds (small oxides, carbonyls, Cp compounds and three monofluorides), ωB97M-V is off by a mean of 0.22 eV (2.9%), which passes the limit of 5% that was set beforehand, as do its trends."], "members": [{"member": "La(SH)", "note": "In ωB97M-V, La(SH) is a mixture of spins (⟨S²⟩ is 0.26, against 0.00 for a pure singlet), and no energy is corrected for that.", "ωB97M-V": 5.61, "PBE0-D3(BJ)": 5.63, "r²SCAN-D4": 5.64, "B2GP-PLYP-D3(BJ)": 5.67, "CCSD(T)": 5.74}, {"member": "La(SH)2", "ωB97M-V": 5.55, "PBE0-D3(BJ)": 5.62, "r²SCAN-D4": 5.62, "B2GP-PLYP-D3(BJ)": 5.61, "CCSD(T)": 5.63}, {"member": "La(SH)3", "ωB97M-V": 8.41, "PBE0-D3(BJ)": 8.21, "r²SCAN-D4": 8.16, "B2GP-PLYP-D3(BJ)": 8.32, "CCSD(T)": 8.46}], "agreement": {"margin": 0.05, "all methods": {"on_each_member's_sign": {"agree": 3, "disagree": 0}, "on_each_pair's_order": {"agree": 2, "disagree": 0, "too_close_to_tell": 1}}, "PBE0-D3(BJ) against ωB97M-V": {"on_each_member's_sign": {"agree": 3, "disagree": 0}, "on_each_pair's_order": {"agree": 2, "disagree": 0, "too_close_to_tell": 1}, "mean_difference": -0.0367, "mean_absolute_difference_as_percent_of_the_mean_size": 1.5, "mean_absolute_difference_in_changes_between_members_as_percent_of_their_mean_size": 9.4}, "r²SCAN-D4 against ωB97M-V": {"on_each_member's_sign": {"agree": 3, "disagree": 0}, "on_each_pair's_order": {"agree": 2, "disagree": 0, "too_close_to_tell": 1}, "mean_difference": -0.05, "mean_absolute_difference_as_percent_of_the_mean_size": 1.8, "mean_absolute_difference_in_changes_between_members_as_percent_of_their_mean_size": 11.2}, "B2GP-PLYP-D3(BJ) against ωB97M-V": {"on_each_member's_sign": {"agree": 3, "disagree": 0}, "on_each_pair's_order": {"agree": 3, "disagree": 0}, "mean_difference": 0.01, "mean_absolute_difference_as_percent_of_the_mean_size": 1.1, "mean_absolute_difference_in_changes_between_members_as_percent_of_their_mean_size": 5.2}, "CCSD(T) against ωB97M-V": {"on_each_member's_sign": {"agree": 3, "disagree": 0}, "on_each_pair's_order": {"agree": 3, "disagree": 0}, "mean_difference": 0.0867, "mean_absolute_difference_as_percent_of_the_mean_size": 1.3, "mean_absolute_difference_in_changes_between_members_as_percent_of_their_mean_size": 2.8}}}, {"quantity": "the adiabatic electron affinity, in eV", "methods_and_checks": ["Single points in PySCF, in a triple-zeta basis with diffuse functions (quadruple zeta for CCSD(T)), on ωB97X-D3(BJ) structures, with a shared spin–orbit shift and, unless the value is vertical, zero-point energy. A member may never have been made. Each ion has the lowest form that any start reached. Other isomers weren't searched for, and may lie lower. The check that follows covers only the members that are marked as within it. On 36 measured adiabatic electron affinities of transition metals' compounds (mostly oxides and carbonyls, with only two halides), ωB97M-V is off by a mean of 0.20 eV (9.8%), which passes the limit of 12% that was set beforehand, as do its trends."], "members": [{"member": "La(SH)", "note": "In ωB97M-V, La(SH) is a mixture of spins (⟨S²⟩ is 0.26, against 0.00 for a pure singlet), and no energy is corrected for that. In the reference determinant of B2GP-PLYP-D3(BJ), La(SH)⁻ is a mixture of spins (⟨S²⟩ is 1.12, against 0.75 for a pure doublet), which makes B2GP-PLYP-D3(BJ) less sure.", "ωB97M-V": 0.79, "PBE0-D3(BJ)": 0.85, "r²SCAN-D4": 0.82, "B2GP-PLYP-D3(BJ)": 0.77, "CCSD(T)": 0.97}, {"member": "La(SH)2", "note": "The methods disagree on the spin of La(SH)2⁻: the triplet is lower in r²SCAN-D4, by up to 0.07 eV. The relaxed La(SH)2⁻ is taken as the singlet in every method.", "ωB97M-V": 1.32, "PBE0-D3(BJ)": 1.13, "r²SCAN-D4": 0.94, "B2GP-PLYP-D3(BJ)": 1.28, "CCSD(T)": 1.46}, {"member": "La(SH)3", "ωB97M-V": 1.21, "PBE0-D3(BJ)": 1.29, "r²SCAN-D4": 1.34, "B2GP-PLYP-D3(BJ)": 1.3, "CCSD(T)": 1.37}], "agreement": {"margin": 0.05, "all methods": {"on_each_member's_sign": {"agree": 3, "disagree": 0}, "on_each_pair's_order": {"agree": 2, "disagree": 1}}, "PBE0-D3(BJ) against ωB97M-V": {"on_each_member's_sign": {"agree": 3, "disagree": 0}, "on_each_pair's_order": {"agree": 2, "disagree": 1}, "mean_difference": -0.0167, "mean_absolute_difference_as_percent_of_the_mean_size": 9.9, "mean_absolute_difference_in_changes_between_members_as_percent_of_their_mean_size": 50.9}, "r²SCAN-D4 against ωB97M-V": {"on_each_member's_sign": {"agree": 3, "disagree": 0}, "on_each_pair's_order": {"agree": 2, "disagree": 1}, "mean_difference": -0.0733, "mean_absolute_difference_as_percent_of_the_mean_size": 16.3, "mean_absolute_difference_in_changes_between_members_as_percent_of_their_mean_size": 96.2}, "B2GP-PLYP-D3(BJ) against ωB97M-V": {"on_each_member's_sign": {"agree": 3, "disagree": 0}, "on_each_pair's_order": {"agree": 2, "disagree": 0, "too_close_to_tell": 1}, "mean_difference": 0.01, "mean_absolute_difference_as_percent_of_the_mean_size": 4.5, "mean_absolute_difference_in_changes_between_members_as_percent_of_their_mean_size": 24.5}, "CCSD(T) against ωB97M-V": {"on_each_member's_sign": {"agree": 3, "disagree": 0}, "on_each_pair's_order": {"agree": 3, "disagree": 0}, "mean_difference": 0.16, "mean_absolute_difference_as_percent_of_the_mean_size": 14.5, "mean_absolute_difference_in_changes_between_members_as_percent_of_their_mean_size": 7.5}}}, {"quantity": "the peak of the total cross section for ionisation by electrons, in Å²", "methods_and_checks": ["The binary-encounter-Bethe (BEB) model, on PySCF's Hartree–Fock orbitals with its threshold moved to DFT's ionisation energy, or on G₀W₀'s levels from ωB97X-D3(BJ). Both have core potentials beyond Ne. On 1 measured peak cross section of a transition metal's compound, BEB on Hartree–Fock's levels is off by 0.30 Å² (2.0%), but that is too few to judge."], "members": [{"member": "La(SH)", "note": "In ωB97M-V, La(SH) is a mixture of spins (⟨S²⟩ is 0.26, against 0.00 for a pure singlet), and no energy is corrected for that.", "BEB on Hartree–Fock's levels": 12.6, "BEB on G₀W₀'s levels": 13.3}, {"member": "La(SH)2", "BEB on Hartree–Fock's levels": 15.2, "BEB on G₀W₀'s levels": 16.7}, {"member": "La(SH)3", "BEB on Hartree–Fock's levels": 17.4, "BEB on G₀W₀'s levels": 19.4}], "agreement": {"BEB on G₀W₀'s levels against BEB on Hartree–Fock's levels": {"on_each_member's_sign": {"agree": 3, "disagree": 0}, "on_each_pair's_order": {"agree": 3, "disagree": 0}, "mean_difference": 1.4, "mean_absolute_difference_as_percent_of_the_mean_size": 9.3, "mean_absolute_difference_in_changes_between_members_as_percent_of_their_mean_size": 27.1}}}, {"quantity": "the mean static electronic polarisability, in Å³", "methods_and_checks": ["ωB97M-V without its VV10 term, in PySCF, with all electrons in x2c-TZVPPall and diffuse functions. The polarisability is the electronic part alone, from the dipole in small static fields. The check that follows covers only the members that are marked as within it. On 16 measured polarisabilities (of hydrides, halides, three metallocenes and OsO4), ωB97M-V is off by a mean of 0.31 Å³ (3.6%), which passes the limit of 6% that was set beforehand, as do its trends."], "members": [{"member": "La(SH)", "note": "In ωB97M-V, La(SH) is a mixture of spins (⟨S²⟩ is 0.26, against 0.00 for a pure singlet), and no energy is corrected for that.", "ωB97M-V": 29.4}, {"member": "La(SH)2", "note": "It has no value, since the dipole didn't change linearly with the field."}, {"member": "La(SH)3", "ωB97M-V": 17.8}]}]}